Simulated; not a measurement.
{"formula": "In3(PO4)2", "space_group": "I-43d", "property": "vacancy", "of": {"defect": "O vacancy", "site": ["O", "48e", 0.0376, 0.3812, 0.1263], "charge": 0}, "method": {"name": "r²SCAN supercell, relaxed in a fixed cell", "program": "dft", "known_error": "In 25 pure metals the vacancy's energy was 0.3 eV from the measured one on average and up to 1.1 eV off, and O's in twelve oxides 0.8 eV and up to 1.9; no alloy or metallic compound was checked, and of magnetic compounds only two oxides, whose O vacancies were 0.3 and 0.9 eV too high."}, "notes": ["It is in a supercell of 104 atoms that repeats every 11.2 Å.", "In the compound the chemical potential of O is at most its element's, and wherever it is lower, the vacancy costs less by as much.", "Only the neutral defect was calculated, though in a crystal with a gap a charged one may cost less.", "An element's sites are numbered in the order in which the structure lists them.", "The remaining notes are on the crystal's structure and ground state.", "The gap in r²SCAN is typically 20 to 30% too narrow, by our tests."], "values": {"formation_energy_with_its_atom_put_in_its_element_eV": 4.24, "the_same_with_no_atom_moved_eV": 4.96, "element_as": "O₂ molecules", "change_of_net_moment_muB": 0.0}, "structure": {"cell": {"a": 11.165}, "sites": [["In", "24d", 0.2558, 0, 0.25], ["P", "16c", 0.0452, 0.0452, 0.0452], ["O", "16c", 0.214, 0.214, 0.214], ["O", "48e", 0.0376, 0.3812, 0.1263]], "relaxed_in": "r²SCAN", "starting_structure": "a measured one from the Crystallography Open Database"}, "ground_state": {"method": "r²SCAN", "program": "dft", "energy_above_hull_meV_per_atom": 0, "magnetic_order": "none"}, "notes_on_the_results": {"notes": ["Of the sites that DFT relaxed, the cheapest is O2.", "Relaxing moves the nearest atom, P, by 0.19 Å inwards. The distances that shorten by 0.4 Å or more, to under 3.6 Å, are 1 In–P from 3.32 to 2.66 Å and 2 In–O from 3.81 to 3.38 Å.", "The crystal's gap in r²SCAN is 3.76 eV, and the vacancy leaves no level deep in it, and no free electrons or holes. Its filled levels lie up to about 0.1 eV above the valence band, so any electrons that it frees lie there or lower.", "A learned potential (PET-OMat) gave DFT its first guesses, and found no other low minimum by pushing the atoms around this vacancy. From the undistorted crystal, DFT reached the same energy. Also relaxed: O1, 0.76 eV higher (its largest move is P's 0.24 Å and its highest filled level lies about 0.6 eV above the valence band)."]}, "run_times": {"this_property": ["The learned potential PET-OMat, relaxations of a supercell with a vacancy (103 atoms, 2 defect positions): 3.9 min on 16 vCPUs (AMD EPYC).", "r²SCAN relaxation in a fixed cell, 4 runs (4 k-points): from 22 s (103 atoms, 8 steps) to 2.2 min (103 atoms, 11 steps) on 16 vCPUs, summing to 4.9 min.", "r²SCAN single point, 10 runs: from 14 s (103 atoms, 4 k-points) to 3.3 min (103 atoms, 3×3×3 k-mesh) on 16 vCPUs, summing to 8.9 min.", "r²SCAN single point (52 atoms, 2×2×2 k-mesh): 27 s on 4 vCPUs (Intel Xeon).", "Together these used 4.8 vCPU-hours.", "Its runs, timed or not, include those on the perfect crystal, but not any shared ones behind its element's energy."]}}